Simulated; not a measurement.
{"formula": "KCaAcBr6", "space_group": "P-31c", "property": "orbital make-up of the electronic states", "method": {"name": "r²SCAN+rVV10, with Löwdin's projections of the states", "program": "our DFT code", "known_error": "In our tests on 61 crystals, our DFT code and VASP agreed within 0.05 eV on a centre and 1 point on a share nine times in ten, but another choice of orbitals often changes a share by 10 to 60% of itself, and typically moves a centre by 0.1 eV, or by 0.3 for an early metal's d and 0.7 for a metal's p."}, "notes": ["Our DFT code projects the states on free atoms' orbitals, made orthogonal by Löwdin's method, and our own script averages over energy, so counts and shares are approximate.", "A shell's centre is the mean energy of the middle 80% of its filled states, over all its element's atoms, and its marks are the means around their 10% and 90% points. Its count includes its share of the bonds, so a formally empty shell has one too.", "Energies are from the valence-band top, and states are counted down to −12 eV, or −17 for K 3p, Ac 6d and Br 4p. A shell may have gaps between its marks, so its centre is a mean and needn't be a level. Weight in a distant band can pull a mark far out, and the centre too.", "The shares of the highest filled and the lowest empty state are means over any states that are degenerate with them. Those within 0.3 eV can differ, since a flatter band nearby can outweigh that state.", "The rest of the states lies in shells that aren't named, such as most elements' outer s, or in no orbital, as between the atoms. Most metals' empty p shells aren't projected on, so their neighbours' counts and shares take in part of that weight.", "The empty d shell of Ca is projected on for the shares, and not for the counts.", "The d shells of Ca and Ac are wide enough to take in part of the neighbours' states, so their weight in the filled states can be too high.", "The f shell of Ac is empty in the free atom, so its count is mixed in from other states, and its weight in the filled states depends much on the projection.", "These states are calculated without spin–orbit coupling, which would split Br 4p.", "The remaining notes are on the crystal's structure and ground state.", "The gap of a halide in r²SCAN+rVV10 is typically 25 to 35% too narrow, by our tests."], "values": {"filled_shells": {"K 3p": {"electrons_per_atom": 6.0, "centre_eV": -11.55, "lower_mark_eV": -11.7, "upper_mark_eV": -11.5}, "Ac 6d": {"electrons_per_atom": 1.6, "centre_eV": null, "lower_mark_eV": null, "upper_mark_eV": -0.7}, "Ac 5f": {"electrons_per_atom": 0.4, "centre_eV": -0.74, "lower_mark_eV": -1.6, "upper_mark_eV": -0.2}, "Br 4p": {"electrons_per_atom": 5.5, "centre_eV": -0.94, "lower_mark_eV": -1.8, "upper_mark_eV": -0.3}}, "shares_within_0.3_eV_of_the_valence_band_top_percent": {"Br 4p": 96, "Ac 5f": 1, "Ac 6d": 1, "Ca 3d": 1, "the rest": 1}, "shares_within_0.3_eV_of_the_conduction_band_bottom_percent": {"Ac 6d": 63, "Ca 3d": 16, "Br 4p": 8, "Ac 5f": 1, "the rest": 13}, "shares_of_the_highest_filled_state_percent": {"Br 4p": 97, "Ac 5f": 2}, "shares_of_the_lowest_empty_state_percent": {"Ac 6d": 60, "Ca 3d": 21, "Br 4p": 6, "Ac 5f": 1, "the rest": 12}}, "structure": {"cell": {"a": 7.675, "c": 13.424}, "sites": [["K", "2b", 0, 0, 0], ["Ca", "2c", "1/3", "2/3", 0.25], ["Ac", "2d", "2/3", "1/3", 0.25], ["Br", "12i", 0.0151, 0.3685, 0.127]], "relaxed_in": "r²SCAN+rVV10", "starting_structure": "a calculated one from the Alexandria database"}, "ground_state": {"method": "r²SCAN+rVV10", "program": "our DFT code", "energy_above_hull_meV_per_atom": 81, "magnetic_order": "none"}, "notes_on_the_results": {"notes": ["Part of Ac 6d lies far down, among the s bands, which pull its lower mark down to −13.1 eV, and can pull its centre too, which comes out at −3.12 eV, so neither is given as a value.", "The highest energy at which K 3p holds most of the states is −11.52 eV, and the next band begins 9.40 eV above that."]}, "run_times": {"this_property": ["Our DFT code, r²SCAN+rVV10 single point with density of states, 2 runs (18 atoms, 48 k-points, 405-point k-mesh for the density of states): 39 to 45 s each on 16 vCPUs.", "Of these, the runs added for the analysis of the shells (methods run: r²SCAN+rVV10) used 10 vCPU-minutes.", "Of these, the runs added for the analysis of the band edges (methods run: r²SCAN+rVV10) used 12 vCPU-minutes.", "A calculation may also rest on runs that weren't added for it."]}}